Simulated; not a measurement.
{"formula": "Cr2SeSCl2", "space_group": "Pmm2", "property": "Bader charges", "method": {"name": "r²SCAN+rVV10, with Bader's analysis of the density", "program": "our DFT code", "known_error": "In our tests on over 100 crystals, our DFT code's and VASP's mean charges of an element differed by 0.01 e in the median, and by about 0.3 e at most, in perchlorates, where our DFT code's match a calculation with all the electrons."}, "notes": ["A Bader charge is not an oxidation state: in a salt it's usually smaller, and in an alloy it also counts how the atoms share the space.", "Our own script averages the atoms' charges, and gives any maximum of the density on a bond between two like atoms of a non-metal or metalloid to those atoms.", "The remaining notes are on the crystal's structure and ground state.", "Without a U, the gap in r²SCAN+rVV10 of a compound with moments on an open d shell can be several times too narrow.", "r²SCAN+rVV10 can choose the wrong magnetic order, or give one to a crystal that really has none."], "caution": "The crystal's structure or ground state is in some doubt; see the notes after the results.", "values": {"mean_charges_e": {"Cr": 1.43, "Se": -0.75, "S": -0.91, "Cl": -0.6}, "mean_basin_volumes_Å3": {"Cr": 9.8, "Se": 25.0, "S": 23.7, "Cl": 27.8}}, "structure": {"cell": {"a": 3.473, "b": 4.918, "c": 7.254}, "sites": [["Cr", "1a", 0, 0, 0], ["Cr", "1d", 0.5, 0.5, 0.2875], ["Se", "1b", 0, 0.5, 0.0438], ["S", "1c", 0.5, 0, 0.2277], ["Cl", "1b", 0, 0.5, 0.5086], ["Cl", "1c", 0.5, 0, 0.7773]], "relaxed_in": "r²SCAN+rVV10", "starting_structure": "a calculated one, made by putting other elements into a structure from the Materials Project or the Crystallography Open Database and relaxing it with the learned potential PET-OMat"}, "ground_state": {"method": "r²SCAN+rVV10", "program": "our DFT code", "energy_above_hull_meV_per_atom": 24, "magnetic_order": "ferromagnetic", "kind_of_order_is_decided_in_this_method": false}, "notes_on_the_results": {"notes": ["The remaining notes are on the crystal's structure and ground state.", "The magnetic order is undecided, since the lowest states are too close to rank with confidence."]}, "run_times": {"this_property": ["Our DFT code, r²SCAN+rVV10 single point with Bader charges (6 atoms, 320 k-points, spin-polarised): 54 s on 4 vCPUs (AMD EPYC)."]}}